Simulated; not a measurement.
{"formula": "Ca3PI3", "space_group": "I4_132", "property": "band gap", "method": {"name": "HSE06, without phonons or spin–orbit coupling, but for the values that name the coupling", "program": "dft", "known_error": "In our tests on 150 semiconductors to which it gave 1 to 4 eV, HSE06 missed the measured gap by 0.3 eV on average, and was up to about 1 eV too narrow in ionic ones."}, "notes": ["The change that spin–orbit coupling makes to the gap is from HSE06 made self-consistent with it.", "In our tests on 16 gaps under 4 eV, HSE06 with the coupling was 0.2 eV narrower than measured on average, and it can be 1 eV narrower in an ionic crystal."], "structure": {"cell": {"a": 12.262}, "sites": [["Ca", "24g", 0.125, 0.1083, 0.3583], ["P", "8a", 0.125, 0.125, 0.125], ["I", "24h", 0.125, 0.3803, 0.8697]], "relaxed_in": "r²SCAN+rVV10", "starting_structure": "a measured one from the Crystallography Open Database"}, "values": {"band_gap_eV": 2.9, "gap_type": "direct", "valence_top_at": "Γ", "conduction_bottom_at": "Γ", "least_direct_gap_eV": 2.9, "band_gap_with_spin_orbit_eV": 2.82, "least_direct_gap_with_spin_orbit_eV": 2.82}, "ground_state": {"method": "r²SCAN+rVV10", "program": "dft", "energy_above_hull_meV_per_atom": 0, "band_gap_eV": 2.38, "band_gap_with_spin_orbit_eV": 2.32, "magnetic_order": "none"}, "run_times": {"this_property": ["HSE06 single point with band energies (28 atoms, 3×3×3 k-mesh, bands at 3 k-points): 69 s on 32 vCPUs (AMD EPYC).", "HSE06 single point (28 atoms, 2×2×2 k-mesh): 17 s on 32 vCPUs (AMD EPYC).", "HSE06+SOC single point (28 atoms, 2×2×2 k-mesh): 2.2 min on 32 vCPUs (AMD EPYC).", "Together these used 1.9 vCPU-hours."]}}